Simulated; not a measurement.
{"formula": "LiAgS", "space_group": "Cmme", "property": "electric field gradients and quadrupole couplings", "method": {"name": "r²SCAN", "program": "dft", "known_error": "In our tests on 74 crystals, 83 quadrupole couplings of various elements lay typically 10% from the measured ones, and within 25% four times in five, though small ones can be far off."}, "notes": ["The gradients are for atoms at rest. Vzz is the tensor's principal value of largest size. A coupling is the size of eQVzz/h, for the isotope's tabulated quadrupole moment Q (Stone, IAEA, INDC(NDS)-0833, 2021).", "The remaining notes are on the crystal's structure and ground state.", "r²SCAN puts Cu's and Ag's filled d levels too high, so such a compound's gap is typically 0.6 to 1.1 eV too narrow, and can close."], "caution": "Some of these results are doubtful; see the notes after them.", "structure": {"cell": {"a": 5.965, "b": 6.319, "c": 6.062}, "sites": [["Li", "4a", 0.25, 0, 0], ["Ag", "4f", 0.25, 0.25, 0.5], ["S", "4g", 0, 0.25, 0.1905]], "relaxed_in": "r²SCAN", "starting_structure": "a calculated one from the Open Quantum Materials Database"}, "values": {"sites": {"Li": {"Vzz_1e21_V_per_m2": 0.043, "asymmetry": 0.92, "Vzz_axis": "along c", "isotope": "7Li", "quadrupole_coupling_size_MHz": 0.042, "highest_NQR_line_MHz": 0.024}, "Ag": {"Vzz_1e21_V_per_m2": -19.4, "asymmetry": 0.1}, "S": {"Vzz_1e21_V_per_m2": -6.94, "asymmetry": 0.57, "isotope": "33S", "quadrupole_coupling_size_MHz": 11.6, "highest_NQR_line_MHz": 6.13}}}, "ground_state": {"method": "r²SCAN", "program": "dft", "energy_above_hull_meV_per_atom": 0, "magnetic_order": "none"}, "notes_on_the_results": {"notes": ["Where the asymmetry is near 1, Vzz's sign and axis say little."]}, "run_times": {"this_property": ["r²SCAN single point with electric field gradients (6 atoms, 392 k-points): 11 s on 4 vCPUs (Intel Xeon)."]}}